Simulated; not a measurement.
{"formula": "HfTeSe", "space_group": "C2/m", "property": "relaxed structure and formation energy", "method": {"name": "r²SCAN+rVV10", "program": "dft", "known_error": "On layered crystals in our tests, it missed measured formation enthalpies by 0.08 eV per atom and volumes by 1.9% on average. Its competing phases and elements may have used any of our builds. Put on one zero, their energies agreed within 0.13 meV per atom in nine of ten, but about one magnetic run in fifty ended in another state."}, "notes": ["A learned potential took the relaxation's first steps, and DFT finished it. No distortion of lower symmetry was looked for, except any that an order of spins or orbitals brings, so the crystal may be unstable against one.", "The values with spin–orbit coupling rest on a further run, with no atom moved. All the others leave it out. The states at the Fermi level that it has with the coupling are averaged over about 0.1 eV.", "The hull is built from a list of measured and predicted phases of these elements, in the same method. Most of those were relaxed by a learned potential and then loosely by DFT, which in a few left the potential's cell as it was.", "In our tests the cohesive energies of 22 transition metals missed by 0.4 eV per atom on average, and a compound carries its elements' errors in proportion.", "The formation energy is relative to hcp Hf, trigonal Te and trigonal Se."], "caution": "Some of these results are doubtful; see the notes after them.", "values": {"formation_energy_eV_per_atom": -1.259, "energy_above_hull_meV_per_atom": 4, "cohesive_energy_eV_per_atom": 5.22, "band_gap_eV": 0.07, "gap_is_direct": false, "least_direct_gap_eV": 0.31, "density_g_per_cm3": 7.53, "volume_Å3_per_atom": 28.29, "magnetic_order": "none", "formation_energy_with_spin_orbit_eV_per_atom": -1.256, "band_gap_with_spin_orbit_eV": 0.0, "states_at_fermi_level_with_spin_orbit_per_eV_per_atom": 0.04, "dimensions_of_bonding": 2, "is_polar": false, "nearest_neighbours_Å": {"Hf–Se": 2.66, "Hf–Te": 2.89}, "neighbours": {"Hf": "3 Se at 2.66 Å and 3 Te at 2.89 Å [HfSe₃Te₃ octahedron, angles 84 to 93°]", "Te": "3 Hf at 2.89 Å", "Se": "3 Hf at 2.66 Å"}, "shortest_distances_of_other_pairs_Å": {"Hf–Hf": 3.76}, "lowest_mixture_of_other_formulas": [{"formula": "HfSe2", "space_group": "P-3m1", "share_of_atoms": 0.5, "formation_energy_eV_per_atom": -1.545, "structure_is_from": "the Materials Project"}, {"formula": "HfTe2", "space_group": "P-3m1", "share_of_atoms": 0.5, "formation_energy_eV_per_atom": -0.981, "structure_is_from": "the Materials Project"}], "energy_above_that_mixture_meV_per_atom": 4}, "structure": {"cell": {"a": 14.508, "b": 3.871, "c": 6.683, "beta": 115.22}, "sites": [["Hf", "4i", 0.2502, 0, 0.2592], ["Te", "4i", 0.1137, 0, 0.7936], ["Se", "4i", 0.3649, 0, 0.6938]], "relaxed_in": "r²SCAN+rVV10", "before_relaxation": {"source": "a calculated one from the Alexandria database", "space_group": "C2/m", "cell": {"a": 15.282, "b": 3.873, "c": 6.692, "beta": 113.54}, "sites": [["Hf", "4i", 0.2495, 0, 0.2585], ["Te", "4i", 0.1205, 0, 0.8011], ["Se", "4i", 0.3592, 0, 0.6866]]}}, "notes_on_the_results": {"notes": ["With a gap as narrow as this crystal's, r²SCAN+rVV10 can put the wrong valley lowest, as it does in Ge.", "Through its 3 Te and 3 Se, Hf shares edges with 6 Hf.", "The strongest bonds, judged by their lengths, form layers, and the shortest contact between those is Te–Se at 3.89 Å.", "Another structure of this formula, one from the Materials Project in space group P3m1, lies 4 meV per atom above the crystal, which counts as a tie, and has nearly the same volume.", "No lower state came from starting with parallel spins.", "The band gap is indirect, from Γ to the zone-boundary point k = (0.5, 0.5, −0.5). The least direct gap lies at Γ. Here k is in the reciprocal axes of the conventional cell.", "With spin–orbit coupling it has no gap, as the valence and conduction bands overlap by at least 0.08 eV.", "In r²SCAN+rVV10, a gap as narrow as this crystal's is often half the real one, or less."]}, "run_times": {"relaxation_and_ground_state": ["The learned potential PET-MAD, first guess at the structure, which DFT may not use (6 atoms): 14 s on 4 vCPUs (AMD EPYC).", "r²SCAN+rVV10 single point, 4 runs (6 atoms): from 13 s (192 k-points, light settings) to 24 s (288 k-points) on 4 vCPUs (AMD EPYC), summing to 73 s.", "r²SCAN+rVV10 single point, 2 runs (6 atoms, 192 k-points, spin-polarised, light settings): 6 to 9 s each on 16 vCPUs (AMD EPYC).", "r²SCAN+rVV10 relaxation, 2 runs (6 atoms): 13 s (135 k-points, 8 steps) and 22 s (512 k-points, 5 steps) on 16 vCPUs (AMD EPYC).", "r²SCAN+rVV10 single point with band energies (6 atoms, 288 k-points, bands at 372 k-points): 21 s on 16 vCPUs (Intel Xeon).", "r²SCAN+rVV10 single point with band energies, 4 runs (6 atoms, 288 k-points): from 24 s (bands at 40 k-points) to 30 s (bands at 11 k-points) on 4 vCPUs (AMD EPYC), summing to 1.7 min.", "r²SCAN+rVV10+SOC single point with band energies (6 atoms, 160 k-points, bands at 11 k-points): 14 s on 16 vCPUs (AMD EPYC).", "r²SCAN+rVV10+SOC single point with density of states (6 atoms, 135 k-points, 1,080-point k-mesh for the density of states): 31 s on 16 vCPUs (AMD EPYC).", "Together these used 44 vCPU-minutes."]}}